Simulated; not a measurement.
{"formula": "Mn13Fe3O32", "space_group": "C2/m", "property": "magnetic ground state among collinear orders", "method": {"name": "r²SCAN+U (U = 1.7 eV on Mn and 2.5 eV on Fe)", "program": "dft", "known_error": "On oxides and halides with a U in our tests, it told rightly whether a magnet has a net moment or is an antiferromagnet in 158 of 184, missed measured ordered moments by 0.3 μB on average, and gave an order to 10 of 11 that really have none. Its competing phases and elements may have used any of our builds. Put on one zero, their energies agreed within 0.13 meV per atom in nine of ten, but about one magnetic run in fifty ended in another state."}, "notes": ["The moments are spins alone, and a site's is that within a sphere whose radius is about 0.4 of its atom's shortest bond.", "A label such as Mn1 counts that element's sites, in the structure's order.", "In our tests on oxides, the gap in r²SCAN with a U missed measured ones by 0.5 eV on average, and was about as often too wide as too narrow."], "caution": "Some of these results are doubtful; see the notes after them.", "structure": {"cell": {"a": 11.37, "b": 11.41, "c": 9.89, "beta": 125.5}, "sites": [["Mn", "2a", 0, 0, 0], ["Mn", "4f", 0.25, 0.25, 0.5], ["Mn", "4i", 0.2509, 0, 0.0008], ["Mn", "8j", 0.2513, 0.1252, 0.2506], ["Mn", "8j", 0.2501, 0.1249, 0.7502], ["Fe", "2b", 0, 0.5, 0], ["Fe", "4h", 0, 0.2495, 0.5], ["O", "4i", 0.1329, 0, 0.236], ["O", "4i", 0.1462, 0, 0.7646], ["O", "4i", 0.3553, 0, 0.2368], ["O", "4i", 0.3671, 0, 0.7638], ["O", "8j", 0.1327, 0.1107, 0.0146], ["O", "8j", 0.1306, 0.3902, 0.0135], ["O", "8j", 0.1311, 0.14, 0.5138], ["O", "8j", 0.1305, 0.3595, 0.5132], ["O", "8j", 0.1325, 0.2497, 0.736], ["O", "8j", 0.1463, 0.2498, 0.2641]], "relaxed_in": "r²SCAN+U (U = 1.7 eV on Mn and 2.5 eV on Fe)", "starting_structure": "a calculated one from the Materials Project"}, "values": {"magnetic_order": "ferromagnetic", "kind_of_order_is_decided_in_this_method": true, "net_moment_μB_per_formula_unit": 45.0, "magnetisation_T": 1.0, "site_moments_μB": {"Mn1": 2.7, "Mn2": 2.69, "Mn3": 2.7, "Mn4": 2.69, "Mn5": 2.69, "Fe1": 1.96, "Fe2": 1.97, "O1": -0.04, "O2": -0.04, "O3": -0.04, "O4": -0.07, "O5": -0.04, "O6": -0.04, "O7": -0.05, "O8": -0.04, "O9": -0.06, "O10": -0.04}, "list_of_orders": [{"order": "parallel spins", "energy_meV_per_magnetic_atom": 0}, {"order": "spins opposed in none of the Fe2–Mn4 pairs at 2.83 Å, none of the Fe1–Mn3 pairs at 2.84 Å, all of the Mn1–Mn3 pairs at 2.85 Å and none of the Mn3–Mn4 pairs at 2.85 Å", "energy_meV_per_magnetic_atom": 3.4}, {"order": "spins opposed in none of the Fe2–Mn4 pairs at 2.83 Å, all of the Fe1–Mn3 pairs at 2.84 Å, none of the Mn1–Mn3 pairs at 2.85 Å and none of the Mn3–Mn4 pairs at 2.85 Å", "energy_meV_per_magnetic_atom": 4.6}, {"order": "spins opposed in all of the Fe2–Mn4 pairs at 2.83 Å, none of the Fe1–Mn3 pairs at 2.84 Å, none of the Mn1–Mn3 pairs at 2.85 Å and none of the Mn3–Mn4 pairs at 2.85 Å", "energy_meV_per_magnetic_atom": 8.6}, {"order": "Fe opposed to Mn (spins opposed in all of the Fe2–Mn4 pairs at 2.83 Å, all of the Fe1–Mn3 pairs at 2.84 Å, none of the Mn1–Mn3 pairs at 2.85 Å and none of the Mn3–Mn4 pairs at 2.85 Å)", "energy_meV_per_magnetic_atom": 15.0}]}, "ground_state": {"method": "r²SCAN+U", "program": "dft", "energy_above_hull_meV_per_atom": 120}, "notes_on_the_results": {"notes": ["By their coarse meshes of k-points, the list's energies can be several meV off.", "This is the lowest state found from 98 collinear starts. The list's distances and energies, per Mn or Fe atom, are from rougher runs with fewer k-points, on the structure relaxed from parallel spins. With the two compared states relaxed and with the full k-points, the best other state lies 3.3 meV per Mn or Fe atom higher. The list leaves out further states, from +5.8 up.", "The electrons with a U may settle in several states, and this is the lowest that a search found in this cell. With parallel spins, the high-spin state, with moments of up to 3.8 μB, lies 5 meV per atom higher."]}}